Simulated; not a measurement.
{"film": "amorphous In–Ga oxide (In:Ga = 1:1)", "defect": "one added H", "method": "Plane-wave PAW DFT in VASP 6.6.1, with the potentials In_d, Ga_d_GW, Zn, O and H, at 450 eV, in a periodic amorphous cell of about 72 metal atoms, made self-consistent at the one k-point (¼, ¼, ¼). Each run begins with a rough one in PBEsol, which in a charged cell gives a BRMIX warning, as it starts from neutral atoms. Every run is a single point at a structure that r²SCAN relaxed in our DFT code, in a cell that a learned potential had quenched. A defect's structure is a minimum from a search about one site. It needn't be the lowest there, nor its charge the stable one. The cell has one defect for about 100 O, and a uniform background cancels any charge. Its O are matched to the perfect film's by the least movement, which also names any vacant site, and a distance from the defect is from the nearest of that site and its H. r²SCAN and LAK are meta-GGAs, and HSE06 is a screened hybrid. A shift is a core electron's binding energy, as XPS sees it, less its element's mean in the perfect cell. An initial-state shift has no hole, and is that of the depth of r²SCAN's 1s level, for the metals too. A shift with the hole comes from the cost in total energy of taking an electron from one atom's O 1s, In 3d, Ga 2p or Zn 2p shell and out of the cell, while the valence electrons relax, without spin, and the atoms and the other core electrons are held. That cost less the 1s level's depth is set against its mean over eight O, or two atoms of that metal, drawn at random from the perfect cell, and the difference is added to the initial-state shift. A defect's cell is aligned with the perfect one on the levels of the half of the atoms that lie furthest from the defect. The atoms described are any hydroxyl's O, the nearest metal to any H on metal and, where electrons are trapped, the nearby metal or pair of metals whose spheres gain most s electrons in r²SCAN. Beside an H, those must also match the metals that hold the electrons in our DFT code. If that leaves no O or no metal, the most changed one is added, which is that within 4 Å whose 1s level the defect moves most, up or down. In, Ga and Zn count as bonded to O within 2.65, 2.35 and 2.5 Å, and to H within 2.45, 2.2 and 2.25, and H to O within 1.3.", "film's_making": "The film is modelled by 8 cubic, periodic and stoichiometric cells of 180 atoms, with no surface and no hydrogen of their own. A learned potential cooled each from a melt, at 10 K/ps from 1,900 to 700 K, at no pressure. r²SCAN relaxed the cells to zero pressure, though a cube keeps a shear stress of about 1 GPa, and aged them: it put a vacancy (neutral, and +2) or a proton at each O, or a hydride beside each metal atom, relaxed, undid that and relaxed again, and kept any form that was over 0.04 eV lower with no O–O or metal–metal bond. A wider search can still find lower ones. A sputtered or ALD film isn't made so, and its structure may differ.", "known_errors": "An initial-state shift can have the wrong sign beside a defect: in our first 450 or so defects, r²SCAN's hole added 0.4 to 1.0 eV at a hydroxyl, and took 0.3 to 1.0 eV from a metal with trapped electrons, 0.2 ± 0.1 from a hydride's metal and 0.1 ± 0.2 from an O beside a vacancy. Beside a charged defect that was alone, with no free carriers, the shifts would be roughly 0.2 eV higher for each positive charge and lower for each negative one, which can be 100% of them, and that isn't added. The few drawn atoms leave the zero of the shifts with a hole unsure by about 0.04 eV, or 8% of a shift of 0.5 eV. In five defects' cells, a cutoff of 600 eV or four k-points moved r²SCAN's shifts by at most 0.01 eV, or 2% of their mean size. Between gases, such shifts were within about 5% of those of PySCF with all electrons, though each metal had only two or three gases. No larger cell was tried, and no second code has repeated a film.", "lab_check": "Against hydroxyls' measured O 1s shifts in eight crystalline hydroxides and oxyhydroxides, r²SCAN's were 14% (0.16 eV) off on average, mostly too small, which passes our bar of 25%. LAK's and HSE06's were 12% off. In amorphous InGaZnO₄, ZnGa₂O₄ and ZnAl₂O₄, seven separations of O 1s from a metal's line, less the same in that metal's own oxide, were 92% (0.23 eV) off in r²SCAN, which misses that bar, though the sources themselves scatter by 0.1 to 0.3 eV. The shifts of metal–metal bonds in GaSe and InSe had the right sign and were 33% too small, but are too few for a test. No shift at a vacancy or a hydride was checked.", "series": "XPS shifts: added H atoms in amorphous In–Ga oxide (In:Ga = 1:1)", "cell": {"name": "cell 6, site 109", "atoms_with_no_defect": "In36 Ga36 O108", "side_Å": 13.23, "film's_density_g/cm³": 6.02}, "charge": "+1", "hydrogen_is": "a hydroxyl", "atoms_within_4_Å_of_the_defect_or_described_below,_by_their_numbers_in_this_cell,_xyz_in_Å": "H 180: 0.00 0.00 0.00; O 89: -0.60 0.52 -0.57; O 158: 1.75 -1.33 -0.07; In 4: -2.02 1.37 0.82; In 18: 1.12 -1.19 -2.04; O 107: -0.27 -1.87 2.21; In 6: -2.25 -0.45 -1.94; O 145: 1.91 0.67 -2.48; O 92: -2.44 -2.14 -0.60; O 77: -2.57 -0.19 2.12; O 108: -0.65 -1.12 -3.09; In 25: -0.89 -3.18 0.63; In 12: 1.30 2.59 -1.79; O 131: 0.25 -3.20 -1.17; O 109: 1.21 3.22 0.32; O 174: -1.05 2.68 1.97; O 164: -3.46 0.62 -0.53; In 16: 3.40 -0.57 0.88; O 75: 3.06 1.31 1.71", "atoms": [{"line": "O 1s of atom 89", "is": "a hydroxyl's O", "neighbours_(and_how_many_O_each_metal_has)": "In at 2.16 Å (5 O), In at 2.36 Å (6 O); H at 0.976 Å", "from_the_defect_Å": 0.98, "in_the_perfect_film": "In at 2.05 Å (4 O), In at 2.19 Å (5 O), In at 2.22 Å (6 O)", "moved_from_there_Å": 0.29, "initial-state_shift_in_r²SCAN_eV": 0.64, "of_which_the_change_from_the_perfect_film_eV": 1.06, "shift_with_the_hole_eV": {"r²SCAN": 1.18, "LAK": 1.32, "HSE06": 1.18}}, {"line": "In 3d of atom 18", "is": "the most changed metal within 4 Å", "neighbours": "O at 2.05, 2.06, 2.08, 2.21 and 2.35 Å; nearest metal In at 3.01 Å", "from_the_defect_Å": 2.61, "in_the_perfect_film": "O at 2.07, 2.08, 2.08, 2.19 and 2.32 Å; nearest metal In at 3.14 Å", "moved_from_there_Å": 0.5, "initial-state_shift_in_r²SCAN_eV": 0.03, "of_which_the_change_from_the_perfect_film_eV": 0.36, "shift_with_the_hole_eV": {"r²SCAN": -0.02, "LAK": -0.02, "HSE06": -0.02}}], "other_atoms_within_4_Å": {"columns": "the atom (and its neighbours), its distance from the defect in Å, its initial-state shift in r²SCAN, and the change in that from the perfect film, in eV", "rows": ["O 158 (In3) 2.20 -0.38 0.11", "In 4 (5 O, was 4 O) 2.58 0.10 0.03", "O 107 (In2Ga) 2.91 -0.09 0.01", "In 6 (6 O) 3.00 -0.22 0.31", "O 145 (In2Ga) 3.20 -0.05 0.12", "O 92 (In3Ga) 3.30 0.05 0.06", "O 77 (In3Ga) 3.34 -0.03 -0.08", "O 108 (In3) 3.35 -0.07 0.40", "In 25 (6 O) 3.36 0.21 0.00", "In 12 (6 O) 3.41 0.02 -0.03", "O 131 (In3Ga) 3.41 0.09 0.02", "O 109 (InGa2) 3.45 0.09 -0.03", "O 174 (In2Ga) 3.49 -0.31 -0.04", "O 164 (In2Ga) 3.55 0.13 0.17", "In 16 (5 O) 3.56 -0.64 0.03", "O 75 (InGa2) 3.74 -0.49 -0.01"]}, "initial-state_shifts_in_r²SCAN_of_the_cell's_107_O_other_than_a_hydroxyl's": {"mean_change_from_the_perfect_film_of_the_11_within_4_Å_eV": 0.07, "greatest_eV": {"here": 1.12, "at_the_same_sites_in_the_perfect_film": 1.14}, "number_over_+0.8_eV": {"here": 2, "at_the_same_sites_in_the_perfect_film": 1}}, "rough_addition_to_the_shifts_beside_the_defect_if_it_were_alone,_with_no_background_or_free_carriers,_as_a_point_charge_in_the_film's_calculated_static_permittivity_eV": 0.2, "mean_seconds_for_one_hole_on_16_vCPUs,_with_the_last_two_starting_from_r²SCAN's_orbitals": {"the start in PBEsol": 296, "r²SCAN": 496, "LAK": 600, "HSE06": 3113}, "run_times": ["r²SCAN ground state, with core levels and field gradients, in VASP, 2 runs (180 to 181 atoms): 537 to 664 s each on 16 vCPUs (AMD EPYC).", "single points with a core hole in r²SCAN, then LAK, then HSE06, in VASP, 2 runs (181 atoms): 4,281 to 4,731 s each on 16 vCPUs (AMD EPYC, Intel Xeon).", "LAK ground state, with core levels and field gradients, in VASP (181 atoms): 647 s on 16 vCPUs (AMD EPYC).", "HSE06 ground state, with core levels and field gradients, in VASP (181 atoms): 3,141 s on 16 vCPUs (AMD EPYC)."]}